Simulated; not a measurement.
{"formula": "CeZnSbO", "space_group": "P4/nmm", "property": "dielectric response", "method": {"name": "PBEsol+U (U = 4 eV on Ce) perturbation theory, at 0 K, in its magnetic order and averaged over that order's domains", "program": "dft", "known_error": "In our tests of PBEsol on magnetic insulators, nearly all with a U, the electronic permittivity was typically 17% above the measured one (17 crystals, whose mean errors ran from 5 to 40%), and the static one typically 15% off, mostly too high, and at worst by about 43% (19, many measured at room temperature)."}, "notes": ["HSE06, or a U, can also open a gap in a crystal that is really a metal, and an insulator's response then doesn't apply to it.", "The remaining notes are on the crystal's structure and ground state.", "r²SCAN leaves the 4f electron of trivalent Ce at the Fermi level, which can make an insulator a metal. A partly filled 4f shell has several states in r²SCAN, and a calculation can end in one that is up to 0.1 eV per atom above the lowest.", "r²SCAN can give a metal moments that are too large, or that the real one lacks, and can choose the wrong order."], "caution": "Some of these results are doubtful; see the notes after them.", "values": {"static_permittivity": null, "electronic_permittivity": null, "ionic_permittivity": null, "refractive_index": null, "principal_refractive_indices": null, "birefringence": null, "reflectance_below_the_gap": null, "electronic_polarisability_Å3_per_formula_unit": null, "static_permittivity_tensor": null, "electronic_permittivity_tensor": null, "born_charges_e": null, "infrared_active_frequencies_cm-1": null, "permittivity_that_each_adds": null, "other_optical_frequencies_cm-1": null, "highest_polar_longitudinal_frequency_cm-1": null}, "structure": {"origin_choice": 2, "cell": {"a": 4.191, "c": 9.551}, "sites": [["Ce", "2c", 0.25, 0.25, 0.3809], ["Zn", "2a", 0.75, 0.25, 0], ["Sb", "2c", 0.25, 0.25, 0.8199], ["O", "2b", 0.75, 0.25, 0.5]], "relaxed_in": "r²SCAN", "starting_structure": "a calculated one from the Materials Project"}, "ground_state": {"method": "r²SCAN", "program": "dft", "energy_above_hull_meV_per_atom": 0, "magnetic_order": "ferromagnetic", "kind_of_order_is_decided_in_this_method": false}, "notes_on_the_results": {"notes": ["In r²SCAN the gap is under 0.3 eV, so the crystal was relaxed again in PBEsol+U, with a U of 4 eV on Ce. These results are for that crystal, and the structure that is given is the one from which it began. The new cell is 2.4% smaller, and its gap on the k-mesh is 0.06 eV.", "The numbers that follow are only as calculated, and are too unsure to count as results. In PBEsol+U the gap is only 0.06 eV, under our limit of 0.1 eV, below which the response to a field may not be converged. The response to a field didn't converge with the k-points. The DFT code puts the error of ε∞ at 2.3.", "The k-mesh may be coarse for the vibrations. It wasn't refined further, since a small error in their forces would change the static permittivity by under 4%.", "Electronic permittivity ε∞, with the ions held: 16.45 in the plane of a and b and 9.83 along c, with a mean of 14.24. Well below the gap and above the vibrations, the mean gives a refractive index of 3.774, and the birefringence is 0.922, with the lower index for a field along c. The least direct gap is only 0.06 eV in PBEsol+U, whose gaps are usually too narrow, so the electronic permittivity and the figures that grow with it may be too large. In our tests r²SCAN's ε∞ was 7% above measurement in GaAs, but 29% in Cu₂O, whose band edge has d states.", "Born charges in e, as means over directions: Ce +5.15, Zn +1.62 (principal values +0.86, +2.00 and +2.00), Sb −2.92 (principal values −3.36, −3.36 and −2.03), O −3.85 (principal values −4.51, −3.52 and −3.52).", "Static permittivity, with the ions free and the cell held: 33.1 in the plane of a and b and 25.3 along c, with a mean of 30.5. Of the 16.2 that the ions add to the mean permittivity, 4.96 comes from the vibration at 267 cm⁻¹ (kinetic energy 92% O), 4.56 from that at 133 cm⁻¹ (51% Zn and 46% Sb) and 2.64 from that at 73 cm⁻¹ (53% Ce, 33% Sb and 12% Zn). The lowest vibration that adds 0.1 or more is at 60 cm⁻¹ (49% Ce, 29% Zn and 18% Sb), and adds 1.56. The polar vibrations' mean frequency, weighted by what each adds and taken over inverse squares, is 112 cm⁻¹.", "Optical vibrations at Γ, without the longitudinal shift, in cm⁻¹: 48 (×2), 60* (×2), 73*, 117 (×2), 123, 133* (×2), 144, 158 (×2), 169, 194*, 267* (×2), 300, 384*, 396 (×2). Those marked * are infrared-active. The lowest optical vibration's kinetic energy is 69% Sb and 27% Zn, and the highest one's 100% O. With the field that a long polar wave brings, the highest frequency in any direction is 485 cm⁻¹, and that vibration's kinetic energy is 91% O.", "The crystal has no gap in r²SCAN, and a separate run found one of 0.62 eV in HSE06. That gap is without spin–orbit coupling, which could narrow or close it.", "The remaining notes are on the crystal's structure and ground state.", "The magnetic order is undecided, since the lowest states are too close to rank with confidence.", "A distortion to a lower symmetry strains the crystal by up to 0.4% and shifts atoms by up to 0.03 Å, which is averaged out in the structure that is given.", "The ground state's bands, in r²SCAN, touch or overlap only slightly, and that functional can close a real gap."]}, "run_times": {"this_property": ["r²SCAN+U single point, 4 runs (16 atoms, spin-polarised): from 72 s (16 k-points, light settings) to 11 min (36 k-points) on 4 vCPUs (Intel Xeon), summing to 24 min.", "r²SCAN+U single point (16 atoms, 128 k-points, spin-polarised): 6.8 min on 16 vCPUs (Intel Xeon).", "r²SCAN+U search for the lowest filling of the orbitals, 2 runs (16 atoms, 8 k-points, spin-polarised, light settings): 3.8 to 12 min each on 4 vCPUs (Intel Xeon).", "r²SCAN+U relaxation, with its SCF unconverged, 2 runs (16 atoms, spin-polarised): 3.7 min (120 k-points) and 4.7 min (60 k-points, 7 steps) on 16 vCPUs.", "r²SCAN+U relaxation, 2 runs (16 atoms, spin-polarised): 7.3 min (120 k-points, 2 steps) and 36 min (60 k-points, 17 steps) on 16 vCPUs (Intel Xeon).", "PBEsol+U single point, 4 runs (16 atoms, spin-polarised): from 46 s (16 k-points, light settings) to 3.0 min (36 k-points) on 4 vCPUs (Intel Xeon), summing to 6.6 min.", "PBEsol+U single point, 2 runs (spin-polarised): 22 s (8 atoms, 576 k-points) and 2.4 min (16 atoms, 36 k-points) on 16 vCPUs (AMD EPYC).", "PBEsol+U search for the lowest filling of the orbitals, 2 runs (16 atoms, 8 k-points, spin-polarised, light settings): 3.6 to 15 min each on 4 vCPUs (Intel Xeon).", "PBEsol+U relaxation, 2 runs (16 atoms, spin-polarised): 3.7 min (300 k-points, 2 steps) and 6.0 min (120 k-points, 17 steps) on 16 vCPUs (AMD EPYC).", "PBEsol+U single point with band energies, 2 runs (8 atoms, 576 k-points, spin-polarised): 17 s (bands at 5 k-points) and 92 s (bands at 372 k-points) on 16 vCPUs.", "PBEsol+U DFPT Γ-point phonons, permittivity and Born charges with their ground state (8 atoms, 252 k-points, 2,592-point k-mesh for the field's response in a reduced basis, spin-polarised): 32 min on 32 vCPUs (Intel Xeon).", "PBEsol+U DFPT permittivity and Born charges with their ground state (8 atoms, 896 k-points, 2,592-point k-mesh for the field's response in a reduced basis, spin-polarised): 24 min on 32 vCPUs (Intel Xeon).", "Together these used 53 vCPU-hours."]}}